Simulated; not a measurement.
{"formula": "Li2IrO3", "space_group": "C2/m", "property": "the elastic constants, and the bulk, shear and Young's moduli", "method": {"name": "small strains, starting from the crystal as relaxed in vdW-DF-cx", "program": "VASP 6.6.1", "run_in": "vdW-DF-cx", "as_run": ["VASP strained the relaxed crystal, in vdW-DF-cx."], "in_general": "The cell is strained slightly along each independent direction, its atoms are relaxed, and the elastic constants are read from the stresses, in the ground state's own method and magnetic order. The moduli are Hill's means for a dense polycrystal at 0 K. They say how a perfect crystal gives at first, and nothing of when it yields or breaks. Our DFT code, VASP or ABINIT gives the forces and stresses, and our own scripts fit the constants to them. Outside our DFT code they also relax the atoms, and they correct VASP's stress for its cutoff.", "caveats": ["The ground state's runs didn't search the filling of the open d or f shell, so a state of lower energy, perhaps with a gap, may have been missed."]}, "notes": ["VASP strained the relaxed crystal, in vdW-DF-cx."], "caution": "Some of these results are doubtful; see the notes after them.", "structure": {"cell": {"a": 5.043, "b": 8.921, "c": 5.12, "beta": 109.07}, "sites": [["Li", "2a", 0, 0, 0], ["Li", "2d", 0, 0.5, 0.5], ["Li", "4g", 0, 0.3402, 0], ["Ir", "4h", 0, 0.1688, 0.5], ["O", "4i", 0.2317, 0, 0.7316], ["O", "8j", 0.2491, 0.1703, 0.2601]], "relaxed_in": "vdW-DF-cx", "starting_structure": "a calculated one from the Open Quantum Materials Database"}, "values": {"bulk_modulus_in_GPa": null, "shear_modulus_in_GPa": null, "Young's_modulus_in_GPa": null}, "notes_on_the_results": {"notes": ["Stiffness: a strain of about 2% moves atoms by up to 0.13 Å, which gains up to 14 meV per atom, so the crystal is unstable or nearly so, and there are no reliable elastic constants.", "A linear fit to the stresses all the same gives, in GPa, C₁₁ = 136, C₁₂ = 54.8, C₁₃ = 67.2, C₂₂ = 211, C₂₃ = 67.9, C₃₃ = 188, C₄₄ = 50.4, C₅₅ = 53.7, C₆₆ = −118, C₁₅ = 2.1, C₂₅ = −0.1, C₃₅ = 0.6, C₄₆ = 46.6 (atoms relaxed under strains of about 2%, x along a and y in the plane of a and b). By those the crystal would be mechanically unstable. These numbers may be far off, and don't count as results."]}, "run_times": {"this_calculation": ["The learned potential PET-OMat, finite-difference Hessian to precondition DFT's relaxation, 12 runs (12 atoms): 8 to 12 s each on 4 vCPUs, summing to 2.1 min.", "VASP, vdW-DF-cx relaxation in a fixed cell for the elastic constants, 12 runs (12 atoms, 1,584 k-points, spin-polarised): from 24 min (3 steps) to 8.1 h (17 steps) on 16 vCPUs, summing to 37 h.", "VASP, vdW-DF-cx single point for the elastic constants (12 atoms, 1,584 k-points, spin-polarised): 14 min on 16 vCPUs (Intel Xeon).", "Together these used 598 vCPU-hours."]}}